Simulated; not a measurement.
{"formula": "SrIrSb2", "space_group": "Cmcm", "property": "Mössbauer parameters", "of": {"nucleus": "121Sb"}, "method": {"name": "r²SCAN+rVV10", "program": "dft", "known_error": "In our tests its isomer shifts missed 16 measured ones by 0.5 mm/s on average, and its quadrupole couplings missed 83 measured ones of various elements, three of them Sb's, by 10% in the median."}, "notes": ["The parameters are for atoms at rest. Velocities are for the γ ray of 37.13 keV. The coupling is eQVzz, for the ground level's tabulated quadrupole moment Q of −543 mb (Stone, IAEA, INDC(NDS)-0833, 2021). A site's number counts its element's sites in the structure's order.", "The isomer shift is against InSb, from the density at the nucleus by a straight line that is fitted to the measured shifts of 16 sites. In our tests that line put InSb itself at +0.47 mm/s, and not at zero. How well it ranks similar crystals hasn't been tested.", "Spin–orbit coupling is left out, which can move the gradients at and beside Ir and Sb. In our tests it moved some heavy elements' by next to nothing, and Bi's in Bi₂Se₃ by over half."], "values": {"sites": {"Sb1": {"isomer_shift_mm_per_s": -0.45, "quadrupole_coupling_mm_per_s": -11.85, "Vzz_1e21_V_per_m2": 27.0, "asymmetry": 0.43, "Vzz_axis": "along c"}, "Sb2": {"isomer_shift_mm_per_s": 1.79, "quadrupole_coupling_mm_per_s": 5.25, "Vzz_1e21_V_per_m2": -12.0, "asymmetry": 0.28, "Vzz_axis": "along b"}}, "mean_isomer_shift_mm_per_s": 0.67}, "structure": {"cell": {"a": 4.665, "b": 18.349, "c": 4.808}, "sites": [["Sr", "4c", 0, 0.1092, 0.25], ["Ir", "4c", 0, 0.3143, 0.25], ["Sb", "4c", 0, 0.4546, 0.25], ["Sb", "4c", 0, 0.7478, 0.25]], "relaxed_in": "r²SCAN+rVV10", "starting_structure": "a calculated one from the Alexandria database"}, "ground_state": {"method": "r²SCAN+rVV10", "program": "dft", "energy_above_hull_meV_per_atom": 56, "magnetic_order": "none"}, "notes_on_the_results": {"notes": ["By Löwdin's projections, Sb1's valence shell holds 1.59 s and 3.47 p electrons, of which the p orbital along the axis of Vzz holds 0.97 electrons, and the two across it 1.25 each on average; Sb2's valence shell holds 1.51 s and 3.32 p electrons, of which the p orbital along the axis of Vzz holds 1.23 electrons, and the two across it 1.04 each on average. These counts move charge from anions to cations, so they compare only between sites with like neighbours, and to about 0.03 electron. In our tests such counts followed large changes of a gradient, but not always those of about 10%. In a few test crystals an s electron was worth about −19 mm/s of shift, and a p electron +1."]}, "run_times": {"this_property": ["r²SCAN+rVV10 single point with electric field gradients, 2 runs (8 atoms): 15 s (1,080 k-points) and 22 s (1,944 k-points) on 16 vCPUs (AMD EPYC).", "r²SCAN+rVV10 single point (8 atoms, 450 k-points): 12 s on 16 vCPUs (AMD EPYC).", "Together these used 13 vCPU-minutes."]}}